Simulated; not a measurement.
{"formula": "Pr2Co6Al19", "space_group": "C2/m", "property": "plasma frequency and Fermi velocity", "method": {"name": "r²SCAN", "program": "Our DFT code and BoltzTraP2 26.3.1", "known_error": "In our tests on 28 metals, its plasma frequencies missed the measured ones by 13% in the median and were mostly too high, most of all in the magnets Fe and FeSn, at 1.7 and 2.6 times the measured."}, "notes": ["BoltzTraP2 interpolated the bands from 3914 irreducible k-points. The sums over the Fermi surface are at 300 K, without spin–orbit coupling. The plasma frequency is Drude's, unscreened. All electrons are taken to have one mean free path λ, which isn't calculated. Correlations that make electrons heavier are left out.", "The remaining notes are on the crystal's structure and ground state.", "Pr is calculated as trivalent, with its 4f electrons held in the core, so their moment and levels are left out. Its PAW file is pslibrary's, regenerated with an added f projector that was set by agreement with VASP."], "structure": {"cell": {"a": 17.526, "b": 12.029, "c": 8.18, "beta": 104.09}, "sites": [["Pr", "4i", 0.2202, 0, 0.227], ["Pr", "4i", 0.2213, 0, 0.7458], ["Co", "4i", 0.0607, 0, 0.4051], ["Co", "4i", 0.0609, 0, 0.9054], ["Co", "8j", 0.1154, 0.3008, 0.6695], ["Co", "8j", 0.12, 0.2998, 0.1878], ["Al", "4g", 0, 0.3296, 0], ["Al", "4i", 0.4136, 0, 0.8145], ["Al", "4i", 0.4198, 0, 0.364], ["Al", "8j", 0.0261, 0.3249, 0.3623], ["Al", "8j", 0.0516, 0.1169, 0.1549], ["Al", "8j", 0.0537, 0.1157, 0.6473], ["Al", "8j", 0.1338, 0.1767, 0.9421], ["Al", "8j", 0.1463, 0.1679, 0.4476], ["Al", "8j", 0.1584, 0.3875, 0.9479], ["Al", "8j", 0.1798, 0.3818, 0.464], ["Al", "8j", 0.2479, 0.2506, 0.7659]], "relaxed_in": "r²SCAN", "starting_structure": "a measured one from the Crystallography Open Database"}, "values": {"plasma_frequency_eV": 2.18, "rms_fermi_velocity_1e5_m_per_s": 3.35, "resistivity_times_mean_free_path_1e-16_ohm_m2": 38.2, "lowest_plasma_frequency_eV": 1.2, "highest_plasma_frequency_eV": 3.15, "resistivity_times_mean_free_path_along_best_axis_1e-16_ohm_m2": 20.9, "resistivity_times_mean_free_path_along_worst_axis_1e-16_ohm_m2": 98.7}, "ground_state": {"method": "r²SCAN", "program": "our DFT code", "energy_above_hull_meV_per_atom": 0, "magnetic_order_without_4f_moments": "none"}, "notes_on_the_results": {"notes": ["The plasma frequency is 3.15 eV along c, 1.71 along b and 1.20 normal to the bc plane, with a root mean square of 2.18. On their own k-mesh, these sums have 0.25 states per eV and atom at the Fermi level.", "The resistivity times λ is 20.9 × 10⁻¹⁶ Ω m² along c, 48.7 along b and 98.7 normal to the bc plane, with a harmonic mean of 38.2."]}, "run_times": {"this_property": ["Our DFT code, r²SCAN single point with band energies, 22 runs (54 atoms, 60 k-points): from 36 s (bands at 32 k-points) to 4.4 min (bands at 435 k-points) on 16 vCPUs, summing to 61 min.", "BoltzTraP2, band interpolation and Boltzmann transport, 5 runs (54 atoms): from 2 s (11 bands, 222 irreducible k-points) to 9 s (12 bands, 1,384 irreducible k-points) on 4 vCPUs (AMD EPYC), summing to 21 s.", "BoltzTraP2, band interpolation and Boltzmann transport (54 atoms, 12 bands, 3,914 irreducible k-points): 37 s on 32 vCPUs (AMD EPYC).", "Together these used 17 vCPU-hours."]}}